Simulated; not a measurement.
{"title": "SiH₂Cl* + H* → SiH₂* + HCl(g), at two neighbouring atoms of a step's edge (C–SiH₂Cl and C–H) on otherwise H-covered 4H-SiC(0001) with bilayer steps", "sort": "elimination from an adsorbed fragment", "process": "epitaxy on 4H-SiC from the vapour, or its doping, pretreatment or contamination", "equation": "SiH₂Cl* + H* → SiH₂* + HCl(g)", "surface": "H-covered 4H-SiC(0001) with bilayer steps: the face that ends in Si, with a strip of the top bilayer, four zigzag chains wide, that runs along ⟨11-20⟩ and repeats every eight. The slab is two atomic layers thinner between the strips. The site is at the edge that ends in atoms with one dangling bond each. At the other edge, a top atom of Si is bonded to the lower terrace, and one of C bears two H. The terraces are far narrower than an off-axis wafer's, and only one of the polytype's two sorts of bilayer is on top. Each dangling bond bears H, except at the reacting site. The site is two neighbouring atoms of a step's edge (C and C), of which the first bears SiH₂Cl and the second H. In the equation, * marks a group on the surface.", "series": [{"series": "elimination from an adsorbed fragment, as the face changes (reaction: SiH₂Cl* + H* → SiH₂* + HCl(g); crystal: 4H-SiC; cover of the other sites: H)", "what_changes": "the face", "here": "(0001) with bilayer steps, at two neighbouring atoms of a step's edge (C–SiH₂Cl and C–H)"}, {"series": "elimination from an adsorbed fragment, as the reaction changes (crystal: 4H-SiC; face: (0001) with bilayer steps; cover of the other sites: H; site: two neighbouring atoms of a step's edge)", "what_changes": "the reaction", "here": "SiH₂Cl* + H* → SiH₂* + HCl(g), at two neighbouring atoms of a step's edge (C–SiH₂Cl and C–H)"}, {"series": "elimination from an adsorbed fragment, as the site changes (reaction: SiH₂Cl* + H* → SiH₂* + HCl(g); crystal: 4H-SiC; face: (0001) with bilayer steps; cover of the other sites: H)", "what_changes": "the site", "here": "at two neighbouring atoms of a step's edge (C–SiH₂Cl and C–H)"}], "method": {"slab": "The slab has 6 atomic layers, and was built at the bulk's r²SCAN+rVV10 lattice constants. Its lowest two layers are held, as is the underside's ending of H. The top's reconstruction and cover were chosen, and weren't tested against others. For this record DFT relaxed all but the 96 held atoms of the slab's 227 (Si₈₁C₈₀H₆₅Cl), in a periodic cell of 12.30 by 21.30 Å at 90° (2.62 nm²) that is 22.5 Å high.", "dft": "Plane-wave PAW DFT in our DFT code, with a cutoff of 510 eV (around which the plane waves fade out), the single k-point (0.25, 0.25), Gaussian smearing of 0.02 eV and a dipole correction. Each gas is one molecule in a box, at the same cutoff. Structures were converged on r²SCAN+rVV10's own forces, to 0.03 eV/Å unless a doubt says otherwise, by our optimiser, in which a learned potential only chooses the next point. Each energy is then a single point with a search for lower electronic states, magnetic ones included. The values in HSE06-D3(BJ), rev-vdW-DF2, RPBE and ωB97M-V are such single points on r²SCAN+rVV10's structures, and not those methods' own minima or saddles. RPBE has no dispersion term, so can put a state that dispersion binds, as it does a large adsorbed molecule, far too high.", "search": "Paths were searched with the potential PET-MAD (PET-MAD-S 1.6, learned from r²SCAN without spin), with D3(BJ) added. From 2 choices of reacting atoms it relaxed 95 poses with the bonds half made, tried to climb from 2 of them to saddles, and drove the bonds from 10 other starts, and found 11 paths, repeats included. The choices were of these sorts: the group's Cl leaves with the other site's H; the group's Cl leaves with the other site's H, and its Si atom bonds to that site. 4 of the lowest paths were then tried in DFT. The record gives one that runs downhill from the gas if there is one, and otherwise the lowest, preferring those without side reactions. Each saddle has a negative curvature in DFT, and was followed down on both sides. A lower path, or another reaction altogether, may exist.", "zero_point_terms": "They are harmonic, from the vibrations of 12 atoms at and around the reacting bonds, with all the others held. Each is for r²SCAN+rVV10's own states, and needn't suit a method whose value is between others."}, "known_errors": ["This sort of step hasn't been checked against measurements. Where 17 of our saddles' energies from the gas were set against experiments, mostly for small molecules on silicon and metals, r²SCAN+rVV10 was off by 0.38 eV on average (70% of their mean size), and too low in 16. On the same structures the error was 0.30 eV (55%) in rev-vdW-DF2, 0.28 eV (51%) in RPBE.", "In 94 random steps of this kind, a second search with two to four times the tries found a path more than 0.1 eV lower, or one with no barrier, in 6, where barriers averaged 1.0 eV. Six slower ones hadn't ended, and neither search can find a mechanism that wasn't among its routes.", "On our structures, mostly of non-metals, VASP's single points repeated 133 of r²SCAN+rVV10's barriers to 0.008 eV on average (1% of their mean size), and 159 reaction energies to 0.012 eV (1%). A finer k-mesh moved such values by under 0.01 eV on average (under 1%), and by 0.17 eV at most.", "Energies are electronic ones, extrapolated to no smearing, with no zero-point, thermal or entropy terms and no spin–orbit coupling. They hold for this slab and coverage, and the slab's size wasn't varied for this case."], "doubts": ["Some of these results are doubtful; see the notes after them."], "reacting_bonds": {"site_and_mechanism": "the group's Cl leaves with the other site's H, and its Si atom bonds to that site", "bonds_to_form": ["Cl225–H223", "Si224–C31"], "bonds_to_break": ["Si224–Cl225", "C31–H223"]}, "outcome": "One saddle was found on the path.", "values": [{"quantity": "barrier, for a part of the step", "definition": "The energy of the saddle less that of the surface before the step.", "eV": {"r²SCAN+rVV10": 3.42, "HSE06-D3(BJ)": 3.42, "rev-vdW-DF2": 3.19, "RPBE": 3.13, "ωB97M-V": 3.65}, "agreement": "The slab's 4 methods with dispersion span 0.46 eV, or 13% of r²SCAN+rVV10's value.", "zero_point_term_to_add_eV": {"r²SCAN+rVV10": -0.15}}, {"quantity": "reverse barrier, for a part of the step", "definition": "The energy of the saddle less that of the path's end.", "eV": {"r²SCAN+rVV10": 0.33, "HSE06-D3(BJ)": 0.37, "rev-vdW-DF2": 0.31, "RPBE": 0.44, "ωB97M-V": 0.49}, "agreement": "The slab's 4 methods with dispersion span 0.18 eV, or 55% of r²SCAN+rVV10's value.", "zero_point_term_to_add_eV": {"r²SCAN+rVV10": 0.0}}, {"quantity": "reaction energy", "definition": "The energy of the products apart less that of the surface before the step. It's negative where the step releases energy. The surface after was relaxed from this path's end, and may not be in its lowest form.", "eV": {"r²SCAN+rVV10": 3.32, "HSE06-D3(BJ)": 3.31, "rev-vdW-DF2": 3.1, "RPBE": 2.61, "ωB97M-V": 3.38}, "agreement": "The slab's 4 methods with dispersion agree on the sign, and span 0.28 eV, or 8% of r²SCAN+rVV10's value. RPBE, without dispersion, has the same sign as r²SCAN+rVV10.", "zero_point_term_to_add_eV": {"r²SCAN+rVV10": -0.18}}, {"quantity": "reaction energy before anything leaves", "definition": "The energy of the path's end less that of the surface before the step.", "eV": {"r²SCAN+rVV10": 3.09, "HSE06-D3(BJ)": 3.05, "rev-vdW-DF2": 2.88, "RPBE": 2.69, "ωB97M-V": 3.16}, "agreement": "The slab's 4 methods with dispersion agree on the sign, and span 0.28 eV, or 9% of r²SCAN+rVV10's value. RPBE, without dispersion, has the same sign as r²SCAN+rVV10.", "zero_point_term_to_add_eV": {"r²SCAN+rVV10": -0.15}}, {"quantity": "desorption energy of what leaves", "definition": "The energy of the products apart less that of the path's end. It includes the surface's relaxation afterwards, and no barrier to it was searched for.", "eV": {"r²SCAN+rVV10": 0.22, "HSE06-D3(BJ)": 0.26, "rev-vdW-DF2": 0.22, "RPBE": -0.08, "ωB97M-V": 0.23}, "agreement": "The slab's 4 methods with dispersion agree on the sign, and span 0.04 eV, or 18% of r²SCAN+rVV10's value. RPBE, without dispersion, has the opposite sign to r²SCAN+rVV10.", "zero_point_term_to_add_eV": {"r²SCAN+rVV10": -0.03}}], "notes": ["The search met a form of the surface 0.12 eV below the one that it began from, and energies count from the lower. A state that doesn't share that form may be too high by about as much.", "Where two minima follow each other on the path, the saddle between them wasn't located. They can differ in conformation or in bonding.", "No rate is given, since the barrier or the vibrations that were calculated don't support one."], "states": {"about": "All of these are r²SCAN+rVV10's, unless a key names another method. An atom's number is its place in the cell, and a bonded neighbour is any atom within about 1.3 times the sum of the covalent radii, which at a saddle can be a mere contact. Energies count from the surface before the step, with any arriving gas far away. An imaginary wavenumber is from DFT's curvature along a direction that the optimiser's model gave, so its size is a lower limit. Stiff vibrations are the harmonic ones above 1300 cm⁻¹, of the atoms around the reacting bonds alone. Bader's charges are left out where their basins were doubtful, and on a slab with covalent bonds between like atoms, where their signs can mislead. Löwdin's are on another scale, and are too positive by the electrons that their orbitals miss, as their mean shows. A slab's gap and edges are those of the whole thin slab at its k-points, surface states and underside included, so they aren't the material's own. Those points omit Γ, so they can overstate even the slab's gap, and serve only to compare states. Where a molecule has no bound empty level, its LUMO is a state of its box. The dipole is the whole cell's, and is positive where its positive end is on top.", "in_order": [{"state": "the surface before the step", "is": "a minimum", "energy_eV": 0.0, "lengths_Å": {"Cl225–H223": 2.9, "Si224–C31": 3.78, "Si224–Cl225": 2.07, "C31–H223": 1.1}, "stiff_vibrations_per_cm": [2180, 2214, 2221, 2327, 3024], "bonded_neighbours_Å": {"C31": "H223 1.10, Si16 1.87, Si15 1.87, Si47 1.88", "H223": "C31 1.10", "Si224": "H226 1.46, H227 1.48, C30 1.90, Cl225 2.07", "Cl225": "Si224 2.07"}, "loewdin_charges_e": {"C31": -0.94, "H223": 0.21, "Si224": 0.88, "Cl225": -0.26, "mean of all atoms": 0.04}, "gap_eV": {"r²SCAN+rVV10": 3.36, "HSE06-D3(BJ)": 3.98}, "band_edges_from_the_vacuum_eV": {"r²SCAN+rVV10": {"highest_filled": -6.06, "lowest_empty": -2.71}, "HSE06-D3(BJ)": {"highest_filled": -6.45, "lowest_empty": -2.48}}, "dipole_e_Å": -2.55}, {"state": "the path's start", "is": "a minimum", "energy_eV": 0.0, "lengths_Å": {"Cl225–H223": 2.9, "Si224–C31": 3.78, "Si224–Cl225": 2.07, "C31–H223": 1.1}, "stiff_vibrations_per_cm": [2180, 2214, 2221, 2327, 3024], "bonded_neighbours_Å": {"C31": "H223 1.10, Si16 1.87, Si15 1.87, Si47 1.88", "H223": "C31 1.10", "Si224": "H226 1.46, H227 1.48, C30 1.90, Cl225 2.07", "Cl225": "Si224 2.07"}, "loewdin_charges_e": {"C31": -0.94, "H223": 0.21, "Si224": 0.88, "Cl225": -0.26, "mean of all atoms": 0.04}, "gap_eV": {"r²SCAN+rVV10": 3.36, "HSE06-D3(BJ)": 3.98}, "dipole_e_Å": -2.55}, {"state": "intermediate 1", "is": "a minimum", "energy_eV": 2.44, "lengths_Å": {"Cl225–H223": 2.2, "Si224–C31": 3.24, "Si224–Cl225": 3.81, "C31–H223": 1.12}, "other_bonds_since_the_reactants": "H213–Si224 formed"}, {"state": "the saddle", "is": "a saddle", "energy_eV": 3.42, "lengths_Å": {"Cl225–H223": 1.33, "Si224–C31": 2.55, "Si224–Cl225": 3.54, "C31–H223": 2.08}, "angles_deg": {"Si224–Cl225–H223": 41, "C31–H223–Cl225": 174, "Cl225–Si224–C31": 66, "H223–C31–Si224": 70}, "imaginary_wavenumber_per_cm": 140, "stiff_vibrations_per_cm": [2169, 2187, 2191, 2232, 2289], "bonded_neighbours_Å": {"C31": "Si15 1.85, Si47 1.87, Si16 1.90", "H223": "Cl225 1.33", "Si224": "H227 1.48, H226 1.48, C30 1.87, Si15 2.54", "Cl225": "H223 1.33"}, "loewdin_charges_e": {"C31": -0.98, "H223": 0.22, "Si224": 0.81, "Cl225": -0.23, "mean of all atoms": 0.04}, "gap_eV": {"r²SCAN+rVV10": 2.64, "HSE06-D3(BJ)": 3.29}, "dipole_e_Å": -2.63, "other_bonds_since_the_reactants": "Si15–Si224 formed"}, {"state": "the path's end", "is": "a minimum", "energy_eV": 3.09, "lengths_Å": {"Cl225–H223": 1.29, "Si224–C31": 1.99, "Si224–Cl225": 3.67, "C31–H223": 3.53}, "stiff_vibrations_per_cm": [2182, 2194, 2218, 2274, 2778], "bonded_neighbours_Å": {"C31": "Si15 1.90, Si16 1.91, Si47 1.92, Si224 1.99", "H223": "Cl225 1.29", "Si224": "H226 1.47, H227 1.48, C30 1.99, C31 1.99, Si15 2.36", "Cl225": "H223 1.29"}, "loewdin_charges_e": {"C31": -0.96, "H223": 0.25, "Si224": 0.79, "Cl225": -0.18, "mean of all atoms": 0.04}, "gap_eV": {"r²SCAN+rVV10": 3.33, "HSE06-D3(BJ)": 3.95}, "dipole_e_Å": -2.55, "other_bonds_since_the_reactants": "Si15–Si224 formed"}, {"state": "the surface after the step", "is": "a minimum", "lengths_Å": {"Si224–C31": 1.98}, "stiff_vibrations_per_cm": [2177, 2180, 2207, 2270], "bonded_neighbours_Å": {"C31": "Si15 1.90, Si16 1.91, Si47 1.93, Si224 1.98", "Si224": "H226 1.47, H227 1.49, C30 1.98, C31 1.98, Si15 2.36"}, "loewdin_charges_e": {"C31": -0.96, "Si224": 0.8, "mean of all atoms": 0.04}, "gap_eV": {"r²SCAN+rVV10": 3.32, "HSE06-D3(BJ)": 3.94}, "band_edges_from_the_vacuum_eV": {"r²SCAN+rVV10": {"highest_filled": -5.96, "lowest_empty": -2.64}, "HSE06-D3(BJ)": {"highest_filled": -6.34, "lowest_empty": -2.4}}, "dipole_e_Å": -2.41, "other_bonds_since_the_reactants": "Si15–Si224 formed"}, {"state": "the leaving gas", "is": "a molecule of HCl", "lengths_Å": {"Cl225–H223": 1.28}, "stiff_vibrations_per_cm": [2971], "bonded_neighbours_Å": {"H223": "Cl225 1.28", "Cl225": "H223 1.28"}, "loewdin_charges_e": {"H223": 0.28, "Cl225": -0.19, "mean of all atoms": 0.05}, "homo_lumo_gap_eV": {"r²SCAN+rVV10": 7.77, "HSE06-D3(BJ)": 8.29}}]}, "structures": {"about": "Positions in Å of the reacting groups and the atoms that hold them, with the vacuum along +z. The slab is periodic in its plane, so two bonded atoms may be printed a cell apart. The minima and saddles are r²SCAN+rVV10's.", "the path's start": "Si15 6.16 8.74 12.77; Si16 9.23 8.76 12.75; C30 4.62 9.72 12.22; C31 7.68 9.62 12.12; Si47 7.69 9.74 10.25; H223 7.68 10.63 12.55; Si224 4.50 11.24 13.36; Cl225 5.98 11.30 14.81; H226 4.61 12.57 12.77; H227 3.23 11.17 14.11", "the saddle": "Si15 6.18 8.62 12.72; Si16 9.16 8.85 12.77; C30 4.69 9.67 12.15; C31 7.57 9.71 12.16; Si47 7.67 9.76 10.29; H223 8.23 11.20 13.44; Si224 5.59 11.08 12.99; Cl225 8.71 12.06 14.34; H226 4.86 12.36 13.13; H227 6.02 10.77 14.37", "the path's end": "Si15 6.15 8.46 12.71; Si16 9.15 8.85 12.81; C30 4.77 9.67 12.22; C31 7.53 9.67 12.22; Si47 7.64 9.76 10.31; H223 9.15 12.58 13.39; Si224 6.15 10.78 13.13; Cl225 9.17 12.22 14.63; H226 6.12 12.24 13.27; H227 6.14 10.33 14.55"}, "notes_on_the_results": {"doubts": ["Si224–Cl225 parted between the path's start and intermediate 1, where no saddle was located, so the saddles given are those of other parts of the step.", "Intermediate 1 lies 2.44 eV above the path's start. No path up to it was converged, so a higher saddle may lie there."]}, "run_times": ["relaxations with the learned potential PET-MAD and D3(BJ) (227 atoms): 95 s on 8 vCPUs (AMD EPYC).", "search for the step's paths with the learned potential PET-MAD and D3(BJ) (227 atoms): 5,092 s on 16 vCPUs (Intel Xeon).", "r²SCAN+rVV10 relaxation in our DFT code, with the learned potential PET-MAD choosing the steps, 2 runs (225 to 227 atoms): 96 to 185 s each on 16 vCPUs (AMD EPYC, Intel Xeon).", "r²SCAN+rVV10 single point in our DFT code, with a search for lower electronic states, 7 runs (225 to 227 atoms): 143 to 624 s each on 16 vCPUs (AMD EPYC, AMD EPYC 9755, Intel Xeon).", "r²SCAN+rVV10 search for saddles and their ends in our DFT code, with the learned potential PET-MAD choosing the steps (227 atoms): 3,550 s on 16 vCPUs (AMD EPYC).", "r²SCAN+rVV10 relaxation of a molecule in our DFT code, with the learned potential PET-MAD choosing the steps (2 atoms): 28 s on 8 vCPUs (AMD EPYC 9755).", "r²SCAN+rVV10 single point of a molecule in our DFT code, with a search for lower electronic states (2 atoms): 33 s on 8 vCPUs (AMD EPYC 9755).", "rev-vdW-DF2 single point of a molecule in our DFT code, with a search for lower electronic states (2 atoms): 17 s on 8 vCPUs (AMD EPYC 9755).", "RPBE single point of a molecule in our DFT code, with a search for lower electronic states (2 atoms): 8 s on 8 vCPUs (AMD EPYC 9755).", "HSE06-D3(BJ) single point of a molecule in our DFT code, with a search for lower electronic states (2 atoms): 18 s on 8 vCPUs (AMD EPYC 9755).", "ωB97M-V single point of a molecule in our DFT code, with a search for lower electronic states (2 atoms): 57 s on 8 vCPUs (AMD EPYC 9755).", "rev-vdW-DF2 single point in our DFT code, with a search for lower electronic states (227 atoms): 117 s on 16 vCPUs (AMD EPYC).", "RPBE single point in our DFT code, with a search for lower electronic states (227 atoms): 90 s on 16 vCPUs (AMD EPYC).", "HSE06-D3(BJ) single point in our DFT code, with a search for lower electronic states (227 atoms): 1,008 s on 16 vCPUs (AMD EPYC).", "a run of our DFT code that needed more memory, 2 runs (225 to 227 atoms): 3,006 to 3,080 s each on 16 vCPUs (AMD EPYC 9755, Intel Xeon).", "ωB97M-V single point in our DFT code, with a search for lower electronic states (227 atoms): 3,341 s on 32 vCPUs (Intel Xeon).", "rev-vdW-DF2 single points on 4 structures in our DFT code, with a search for lower electronic states (227 atoms): 373 s on 16 vCPUs (AMD EPYC).", "RPBE single points on 4 structures in our DFT code, with a search for lower electronic states (227 atoms): 264 s on 16 vCPUs (AMD EPYC).", "HSE06-D3(BJ) single points on 4 structures in our DFT code, with a search for lower electronic states (227 atoms): 3,294 s on 16 vCPUs (AMD EPYC).", "ωB97M-V single points on 4 structures in our DFT code, with a search for lower electronic states (227 atoms): 7,324 s on 32 vCPUs (Intel Xeon).", "r²SCAN+rVV10 force constants by finite differences in our DFT code, 5 runs (225 to 227 atoms): 1,033 to 3,108 s each on 16 vCPUs (AMD EPYC, Intel Xeon).", "r²SCAN+rVV10 force constants by finite differences in our DFT code (2 atoms): 42 s on 8 vCPUs (AMD EPYC 9755)."]}